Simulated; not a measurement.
{"formula": "V3CrGa2C2", "space_group": "P3m1", "property": "relaxed structure and formation energy", "method": {"name": "r²SCAN", "program": "dft", "known_error": "On magnetic metals in our tests, it missed measured formation enthalpies by 0.08 eV per atom and volumes by 2% on average. Its competing phases and elements may have used any of our builds. Put on one zero, their energies agreed within 0.13 meV per atom in nine of ten, but about one magnetic run in fifty ended in another state."}, "notes": ["A learned potential took the relaxation's first steps, and DFT finished it. No distortion of lower symmetry was looked for, except any that an order of spins or orbitals brings, so the crystal may be unstable against one.", "The hull is built from a list of measured and predicted phases of these elements, in the same method. Most of those were relaxed by a learned potential and then loosely by DFT, which in a few left the potential's cell as it was.", "In our tests the cohesive energies of 22 transition metals missed by 0.4 eV per atom on average, and a compound carries its elements' errors in proportion.", "The states at the Fermi level are averaged over about 0.1 eV.", "A label such as V1 counts that element's sites, in the structure's order.", "The formation energy is relative to bcc V, antiferromagnetic bcc Cr, α-Ga and graphite.", "Our list of phases has no other structure of this formula, so none was compared.", "r²SCAN puts the magnetic metals Cr, Fe and Co too low in energy beside many of their compounds, so one that has been made can seem unstable, most of all where that element is among its competing phases. In our tests, the formation energies of CoSb, Co₂P, Zr₂Co, HfCo₂, FeGe, FeSi and Cr₃Si lay about 0.1 to 0.2 eV per atom above measured ones, but those of Pt's alloys with Cr or Fe (CrPt₃, FePt, FePt₃ and Fe₃Pt) lay about as far below.", "r²SCAN can give a metal moments that are too large, or that the real one lacks, and can choose the wrong order."], "caution": "Some of these results are doubtful; see the notes after them.", "structure": {"cell": {"a": 2.91, "c": 12.779}, "sites": [["V", "1a", 0, 0, 0], ["V", "1a", 0, 0, 0.3288], ["V", "1b", "1/3", "2/3", 0.5013], ["Cr", "1b", "1/3", "2/3", 0.8296], ["Ga", "1a", 0, 0, 0.6664], ["Ga", "1b", "1/3", "2/3", 0.1642], ["C", "1c", "2/3", "1/3", 0.4152], ["C", "1c", "2/3", "1/3", 0.9133]], "relaxed_in": "r²SCAN", "before_relaxation": {"source": "a calculated one from the Open Quantum Materials Database", "space_group": "P3m1", "cell": {"a": 2.92, "c": 12.711}, "sites": [["V", "1a", 0, 0, 0], ["V", "1a", 0, 0, 0.3308], ["V", "1b", "1/3", "2/3", 0.504], ["Cr", "1b", "1/3", "2/3", 0.8326], ["Ga", "1a", 0, 0, 0.6714], ["Ga", "1b", "1/3", "2/3", 0.1655], ["C", "1c", "2/3", "1/3", 0.4173], ["C", "1c", "2/3", "1/3", 0.9126]]}}, "values": {"formation_energy_eV_per_atom": -0.456, "energy_above_hull_meV_per_atom": 27, "cohesive_energy_eV_per_atom": 5.26, "band_gap_eV": 0.0, "states_at_fermi_level_per_eV_per_atom": 0.57, "unenhanced_sommerfeld_coefficient_mJ_per_K2_per_mol_of_atoms": 1.34, "density_g_per_cm3": 6.52, "volume_Å3_per_atom": 11.72, "magnetic_order": "antiferromagnetic", "kind_of_order_is_decided_in_this_method": true, "net_moment_μB_per_formula_unit": 0.0, "dimensions_of_bonding": 3, "is_polar": true, "nearest_neighbours_Å": {"Cr–C": 1.99, "V–C": 2.01, "Cr–Ga": 2.68, "V–Ga": 2.69}, "neighbours": {"V1": "3 C at 2.01 Å, 3 Ga at 2.69 Å, 3 Cr at 2.75 Å and 6 V at 2.91 Å", "V2 and V3": "3 C at 2.01 Å, 3 Ga at 2.69 to 2.70 Å and 9 V at 2.77 to 2.91 Å", "Cr": "3 C at 1.99 Å, 3 Ga at 2.68 Å, 3 V at 2.75 Å and 6 Cr at 2.91 Å", "Ga1": "3 Cr at 2.68 Å, 3 V at 2.70 Å and 6 Ga at 2.91 Å [anticuboctahedron]", "Ga2": "6 V at 2.69 Å and 6 Ga at 2.91 Å [anticuboctahedron]", "C1": "6 V at 2.01 Å [CV₆ octahedron]", "C2": "3 Cr at 1.99 Å and 3 V at 2.01 Å [CCr₃V₃ octahedron, angles 87 to 94°]"}, "lowest_mixture_of_other_formulas": [{"formula": "V3GaC2", "space_group": "P6_3/mmc", "share_of_atoms": 0.75, "formation_energy_eV_per_atom": -0.602, "structure_is_from": "OQMD"}, {"formula": "CrGa", "space_group": "P4/mmm", "share_of_atoms": 0.25, "formation_energy_eV_per_atom": -0.126, "structure_is_by_analogy": true}], "energy_above_that_mixture_meV_per_atom": 27}, "notes_on_the_results": {"notes": ["Through its 3 C, V1 shares edges with 3 Cr, and corners with 6 V (V–C–V 93°) and 3 Cr. Through their 3 C, V2 and V3 each share edges with 3 V, and corners with 9 V (V–C–V 93 to 180°). Through its 3 C, Cr shares edges with 3 V, and corners with 3 V and 6 Cr (Cr–C–Cr 94°). That count leaves out Ga.", "A non-collinear magnetic order, of which none was calculated, is likely to be lower.", "In its magnetic order, a distortion shifts atoms by up to 0.01 Å, which is averaged out in the structure that is given."]}, "run_times": {"relaxation_and_ground_state": ["The learned potential PET-OMat, first guess at the structure, which DFT may not use (8 atoms): 13 s on 4 vCPUs (AMD EPYC).", "r²SCAN single point, 7 runs (8 atoms): from 9 s (507 k-points, light settings) to 39 s (972 k-points, spin-polarised) on 4 vCPUs (AMD EPYC), summing to 2.4 min.", "r²SCAN single point, 15 runs (spin-polarised): from 13 s (8 atoms, 1,536 k-points, light settings) to 3.2 min (32 atoms, 400 k-points) on 16 vCPUs (AMD EPYC), summing to 18 min.", "r²SCAN relaxation, 4 runs (spin-polarised): from 32 s (16 atoms, 192 k-points, 6 steps) to 3.0 min (32 atoms, 120 k-points, 6 steps) on 16 vCPUs (AMD EPYC), summing to 6.0 min.", "r²SCAN single point, 4 runs (8 atoms, spin-polarised, light settings): from 1.9 min (441 k-points) to 5.1 min (676 k-points) on 4 vCPUs (AMD EPYC), summing to 13 min.", "r²SCAN single point with band energies (32 atoms, 400 k-points, bands at 354 k-points, spin-polarised): 7.1 min on 16 vCPUs (AMD EPYC).", "Together these used 9.3 vCPU-hours."]}}